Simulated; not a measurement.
{"material": "amorphous Co₈₉B₁₁", "nominal_atomic_percent": {"B": 11.0, "Co": 89.0}, "how_its_cells_were_made": "The learned potential PET-OMat-S 1.0 cooled 4 melts of about 100 atoms (starting temperature 2500 to 2900 K) at 70 to 80 K/ps, with its pressure corrected to DFT's, to 45% of their starting temperature, and then to 300 K in a few ps. VASP, in r²SCAN at one k-point, with collinear spin from a ferromagnetic start, then relaxed each glass's atoms and volume at 0 K. So fast a quench leaves more disorder than a real glass has, and the composition may really crystallise or unmix.", "cell": "Number 2 of 4. One cell's values scatter about the glass's.", "atoms_in_the_cell": {"B": 11, "Co": 89}, "structure": {"method": "A learned potential's quench, relaxed in r²SCAN by VASP.", "cubic_cell_side_angstrom": 10.108, "positions_angstrom": {"B": [[3.42, 3.4, 9.35], [3.24, 6.65, 1.75], [5.18, 8.35, 4.2], [6.6, 4.8, 3.01], [7.88, 9.97, 7.83], [1.98, 7.46, 2.89], [9.19, 6.18, 1.63], [7.08, 2.81, 0.53], [2.48, 5.47, 4.78], [3.85, 3.78, 2.33], [2.81, 0.67, 2.81]], "Co": [[7.07, 5.87, 8.73], [5.88, 3.11, 2.16], [7.96, 7.83, 4.39], [8.75, 8.89, 2.11], [2.37, 5.04, 2.84], [9.98, 9.65, 7.6], [7.6, 1.29, 9.21], [0.48, 4.73, 4.38], [5.57, 6.85, 0.09], [0.17, 0.73, 5.49], [8.27, 3.06, 2.77], [5.59, 1.3, 0.1], [8.76, 9.46, 9.76], [7.5, 4.84, 1.09], [2.78, 3.39, 7.41], [4.12, 2.09, 3.55], [6.31, 8.45, 6.06], [3.19, 1.28, 9.03], [5.0, 0.21, 5.13], [0.36, 1.08, 9.45], [3.8, 2.41, 0.95], [4.8, 0.32, 2.16], [6.64, 9.47, 3.38], [4.04, 7.84, 5.8], [3.17, 4.84, 0.62], [2.59, 3.49, 4.9], [8.79, 0.47, 3.66], [2.13, 0.69, 0.92], [4.07, 9.06, 7.81], [0.62, 3.0, 6.03], [10.07, 7.15, 3.17], [9.86, 8.68, 5.23], [5.01, 7.99, 2.21], [3.24, 7.17, 9.76], [2.09, 9.3, 6.28], [5.52, 4.12, 10.03], [7.85, 0.07, 5.81], [10.03, 1.21, 1.74], [1.01, 9.51, 3.31], [3.68, 1.12, 6.76], [2.35, 1.12, 4.83], [4.77, 2.87, 5.77], [6.82, 4.04, 4.89], [7.74, 3.63, 8.68], [3.28, 9.11, 3.89], [4.42, 9.38, 10.06], [0.15, 4.32, 2.06], [6.5, 1.65, 4.01], [6.51, 8.62, 8.74], [8.52, 2.38, 5.06], [1.94, 9.26, 8.9], [4.65, 4.44, 4.01], [1.46, 1.33, 7.42], [2.77, 7.03, 7.51], [5.85, 0.42, 7.57], [6.02, 6.44, 4.28], [1.68, 7.31, 4.92], [1.39, 5.23, 6.55], [6.63, 9.08, 0.89], [1.46, 3.1, 0.17], [8.24, 7.2, 0.04], [9.48, 6.34, 5.55], [0.32, 7.48, 9.32], [7.52, 1.05, 1.63], [3.74, 6.72, 3.79], [9.33, 5.82, 7.92], [1.23, 6.52, 1.16], [6.88, 2.27, 6.71], [9.64, 5.07, 10.04], [9.05, 1.74, 7.39], [0.58, 8.94, 0.94], [4.08, 5.16, 8.52], [5.97, 4.5, 7.13], [2.83, 8.71, 1.54], [7.24, 6.21, 6.22], [0.65, 7.52, 7.09], [9.11, 2.8, 0.37], [4.01, 5.42, 6.09], [5.27, 6.94, 7.66], [8.34, 7.96, 7.44], [8.42, 5.43, 3.5], [0.28, 2.41, 3.77], [2.02, 2.64, 2.48], [1.65, 5.35, 8.97], [5.06, 2.62, 8.26], [7.21, 7.03, 2.19], [5.03, 5.54, 1.96], [8.65, 4.21, 6.48], [0.22, 3.53, 8.28]]}}, "density": {"method": "The volume that VASP's r²SCAN gave after the learned potential's quench.", "known_error": "Against 31 measured amorphous metals it was 3% high on average, and its root-mean-square error in a change was 9%.", "g_per_cm3": 8.63}}